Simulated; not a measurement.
{"formula": "Y4Rh3Zn", "space_group": "P4/mmm", "property": "relaxed structure and formation energy", "method": {"name": "r²SCAN", "program": "dft", "known_error": "On alloys and other crystals with few anions or none in our tests, it missed measured formation enthalpies by 0.05 eV per atom and volumes by 1.5% on average. Its competing phases and elements may have used any of our builds. Put on one zero, their energies agreed within 0.13 meV per atom in nine of ten, but about one magnetic run in fifty ended in another state."}, "notes": ["A learned potential took the relaxation's first steps, and DFT finished it. No distortion of lower symmetry was looked for, except any that an order of spins or orbitals brings, so the crystal may be unstable against one.", "The hull is built from a list of measured and predicted phases of these elements, in the same method. Most of those were relaxed by a learned potential and then loosely by DFT, which in a few left the potential's cell as it was.", "In our tests the cohesive energies of 22 transition metals missed by 0.4 eV per atom on average, and a compound carries its elements' errors in proportion.", "The states at the Fermi level are averaged over about 0.1 eV.", "A label such as Rh1 counts that element's sites, in the structure's order.", "The formation energy is relative to hcp Y (ferromagnetic in r²SCAN, unlike the real metal; the moments lower that metal by about 40 meV per Y atom), fcc Rh and hcp Zn."], "values": {"formation_energy_eV_per_atom": -0.735, "energy_above_hull_meV_per_atom": 33, "cohesive_energy_eV_per_atom": 5.02, "band_gap_eV": 0.0, "states_at_fermi_level_per_eV_per_atom": 0.58, "unenhanced_sommerfeld_coefficient_mJ_per_K2_per_mol_of_atoms": 1.38, "density_g_per_cm3": 7.37, "volume_Å3_per_atom": 20.55, "magnetic_order": "none", "dimensions_of_bonding": 3, "is_polar": false, "nearest_neighbours_Å": {"Y–Rh": 2.96, "Y–Zn": 3.02}, "neighbours": {"Y": "6 Rh (4 at 2.96 and 2 at 3.02 Å), 2 Zn at 3.02 Å and 6 Y (1 at 3.39, 4 at 3.44 and 1 at 3.57 Å)", "Rh1": "8 Y at 2.96 Å and 6 Rh (4 at 3.44 and 2 at 3.48 Å)", "Rh2": "8 Y at 3.02 Å, 4 Zn at 3.44 Å and 2 Rh at 3.48 Å", "Rh3": "8 Y at 2.96 Å, 4 Rh at 3.44 Å and 2 Zn at 3.48 Å", "Zn": "8 Y at 3.02 Å and 6 Rh (4 at 3.44 and 2 at 3.48 Å)"}, "lowest_mixture_of_other_formulas": [{"formula": "Y2Rh2Zn", "space_group": "Immm", "share_of_atoms": 0.511, "formation_energy_eV_per_atom": -0.816, "structure_is_from": "OQMD"}, {"formula": "Y5Rh3", "space_group": "P4/ncc", "share_of_atoms": 0.455, "formation_energy_eV_per_atom": -0.737, "structure_is_by_analogy": true}, {"formula": "YZn2", "space_group": "Imma", "share_of_atoms": 0.034, "formation_energy_eV_per_atom": -0.453, "structure_is_by_analogy": true}], "energy_above_that_mixture_meV_per_atom": 33}, "structure": {"cell": {"a": 4.862, "c": 6.953}, "sites": [["Y", "4i", 0, 0.5, 0.2434], ["Rh", "1a", 0, 0, 0], ["Rh", "1b", 0, 0, 0.5], ["Rh", "1c", 0.5, 0.5, 0], ["Zn", "1d", 0.5, 0.5, 0.5]], "relaxed_in": "r²SCAN", "before_relaxation": {"source": "a calculated one from the Alexandria database", "space_group": "P4/mmm", "cell": {"a": 4.873, "c": 7.047}, "sites": [["Y", "4i", 0, 0.5, 0.244], ["Rh", "1a", 0, 0, 0], ["Rh", "1b", 0, 0, 0.5], ["Rh", "1c", 0.5, 0.5, 0], ["Zn", "1d", 0.5, 0.5, 0.5]]}}, "notes_on_the_results": {"notes": ["Another structure of this formula, one built by analogy with a form of Y₄RuRh₃, in space group Pmmm, lies 17 meV per atom below the crystal. That structure has a formation energy of −0.751 eV per atom and 20.5 Å³ per atom, and is listed with 8 atoms in its primitive cell. On its own mesh of k-points, that structure's gap is zero in r²SCAN.", "No lower state came from starting with parallel or opposed spins. The first, coarse run had moments, which died in the relaxation."]}, "run_times": {"relaxation_and_ground_state": ["The learned potential PET-MAD, first guess at the structure, which DFT may not use (8 atoms): 15 s on 4 vCPUs (AMD EPYC).", "r²SCAN single point, 9 runs (8 atoms): from 10 s (192 k-points, light settings) to 28 s (192 k-points, spin-polarised, light settings) on 4 vCPUs (Intel Xeon), summing to 2.7 min.", "r²SCAN single point, 2 runs (16 atoms, 96 k-points, spin-polarised, light settings): 10 to 19 s each on 16 vCPUs.", "r²SCAN relaxation, 3 runs (8 atoms): from 9 s (490 k-points, 4 steps) to 21 s (256 k-points, spin-polarised, 5 steps) on 16 vCPUs (Intel Xeon), summing to 44 s.", "r²SCAN single point with band energies (8 atoms, 256 k-points, bands at 129 k-points): 22 s on 4 vCPUs (Intel Xeon).", "Together these used 33 vCPU-minutes."]}}